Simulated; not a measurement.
{"formula": "C16H14CoN8", "space_group": "P2_1/c", "property": "orbital make-up of the electronic states", "method": {"name": "r²SCAN+rVV10, with Löwdin's projections of the states", "program": "our DFT code", "known_error": "In our tests on 61 crystals, our DFT code and VASP agreed within 0.05 eV on a centre and 1 point on a share nine times in ten, but another choice of orbitals often changes a share by 10 to 60% of itself, and typically moves a centre by 0.1 eV, or by 0.3 for an early metal's d and 0.7 for a metal's p."}, "notes": ["Our DFT code projects the states on free atoms' orbitals, made orthogonal by Löwdin's method, and our own script averages over energy, so counts and shares are approximate.", "A shell's centre is the mean energy of the middle 80% of its filled states, over all its element's atoms, and its marks are the means around their 10% and 90% points. Its count includes its share of the bonds, so a formally empty shell has one too.", "Energies are from the valence-band top, and states are counted down to −12 eV. A shell may have gaps between its marks, so its centre is a mean and needn't be a level. Weight in a distant band can pull a mark far out, and the centre too.", "The shares of the highest filled and the lowest empty state are means over any states that are degenerate with them. Those within 0.3 eV can differ, since a flatter band nearby can outweigh that state.", "The rest of the states lies in shells that aren't named, such as most elements' outer s, or in no orbital, as between the atoms. Most metals' empty p shells aren't projected on, so their neighbours' counts and shares take in part of that weight.", "The remaining notes are on the crystal's structure and ground state.", "Without a U, the gap in r²SCAN+rVV10 of a compound with moments on an open d shell can be several times too narrow.", "r²SCAN+rVV10 can choose the wrong magnetic order, or give one to a crystal that really has none."], "caution": "Some of these results are doubtful; see the notes after them.", "values": {"filled_shells": {"Co 3d": {"electrons_per_atom": 7.2, "centre_eV": -2.01, "lower_mark_eV": -5.5, "upper_mark_eV": -0.2}, "C 2p": {"electrons_per_atom": 2.6, "centre_eV": -5.63, "lower_mark_eV": -9.3, "upper_mark_eV": -2.4}, "N 2p": {"electrons_per_atom": 3.5, "centre_eV": -4.59, "lower_mark_eV": -7.5, "upper_mark_eV": -1.7}, "H 1s": {"electrons_per_atom": 0.7, "centre_eV": -6.34, "lower_mark_eV": -10.1, "upper_mark_eV": -3.9}}, "shares_within_0.3_eV_of_the_valence_band_top_percent": {"Co 3d": 84, "N 2p": 9, "C 2p": 6, "the rest": 1}, "shares_within_0.3_eV_of_the_conduction_band_bottom_percent": {"Co 3d": 80, "C 2p": 15, "N 2p": 4, "H 1s": 1, "the rest": 2}, "shares_of_the_highest_filled_state_percent": {"Co 3d": 80, "N 2p": 17, "C 2p": 2, "the rest": 1}, "shares_of_the_lowest_empty_state_percent": {"Co 3d": 77, "C 2p": 18, "N 2p": 3, "H 1s": 1, "the rest": 2}, "other_spins_edge_below_the_valence_band_top_eV": 0.51, "other_spins_edge_above_the_conduction_band_bottom_eV": 1.35, "top_and_bottom_have_opposite_spins": false}, "structure": {"cell": {"a": 8.95, "b": 12.81, "c": 7.273, "beta": 101.58}, "sites": [["Co", "2a", 0, 0, 0], ["C", "4e", 0.1032, 0.2262, 0.0387], ["C", "4e", 0.1681, 0.5984, 0.8929], ["C", "4e", 0.1813, 0.596, 0.205], ["C", "4e", 0.1985, 0.1886, 0.5837], ["C", "4e", 0.3032, 0.112, 0.1183], ["C", "4e", 0.3542, 0.2041, 0.6502], ["C", "4e", 0.4059, 0.1929, 0.1666], ["C", "4e", 0.4619, 0.1148, 0.6995], ["N", "4e", 0.1166, 0.5769, 0.7372], ["N", "4e", 0.1448, 0.5706, 0.3439], ["N", "4e", 0.1539, 0.1278, 0.0558], ["N", "4e", 0.2331, 0.6276, 0.0605], ["H", "4e", 0.0185, 0.735, 0.5121], ["H", "4e", 0.1509, 0.1104, 0.5697], ["H", "4e", 0.3391, 0.0312, 0.1296], ["H", "4e", 0.4079, 0.0505, 0.76], ["H", "4e", 0.497, 0.0856, 0.5731], ["H", "4e", 0.4351, 0.6387, 0.702], ["H", "4e", 0.5254, 0.1761, 0.2198]], "relaxed_in": "r²SCAN+rVV10", "starting_structure": "a measured one from the Crystallography Open Database"}, "ground_state": {"method": "r²SCAN+rVV10", "program": "our DFT code", "energy_above_hull_meV_per_atom": 227, "magnetic_order": "ferromagnetic", "kind_of_order_is_decided_in_this_method": false}, "notes_on_the_results": {"notes": ["What a shell has below the lowest energy that is counted, as in the 2s bands of N, O and F, is left out, so its count can be short. That limit may run through a band here, so the marks and centres of H 1s may depend on it.", "The remaining notes are on the crystal's structure and ground state.", "The magnetic order is undecided, since the lowest states are too close to rank with confidence. The spins lie 7.3 Å or more apart and hardly couple, so they would be paramagnetic at all but the lowest temperatures.", "The gap depends on the order: in r²SCAN+rVV10 and on the same k-points, another state, with opposed spins and no net moment, has a gap that is 0.25 eV wider."]}, "run_times": {"this_property": ["Our DFT code, r²SCAN+rVV10 single point with density of states (78 atoms, 36 k-points, 280-point k-mesh for the density of states, spin-polarised): 25 min on 16 vCPUs (AMD EPYC)."]}}